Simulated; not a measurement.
{"formula": "Cu2MgSnSe4", "space_group": "I-42m", "property": "band gap", "method": {"name": "HSE06, without phonons or spin–orbit coupling, but for the values that name the coupling", "program": "dft", "known_error": "In our tests on 80 compounds of Cu or Ag, HSE06 missed the measured gap by 0.35 eV on average, and was usually too narrow."}, "notes": ["The change that spin–orbit coupling makes to the gap is from HSE06 made self-consistent with it."], "structure": {"cell": {"a": 5.799, "c": 11.425}, "sites": [["Cu", "4d", 0, 0.5, 0.25], ["Mg", "2a", 0, 0, 0], ["Sn", "2b", 0, 0, 0.5], ["Se", "8i", 0.2505, 0.2505, 0.1373]], "relaxed_in": "r²SCAN", "starting_structure": "a calculated one from the Open Quantum Materials Database"}, "values": {"band_gap_eV": 0.96, "gap_type": "direct", "valence_top_at": "Γ", "conduction_bottom_at": "Γ", "least_direct_gap_eV": 0.96, "band_gap_with_spin_orbit_eV": 0.88, "least_direct_gap_with_spin_orbit_eV": 0.88}, "ground_state": {"method": "r²SCAN", "program": "dft", "energy_above_hull_meV_per_atom": 20, "band_gap_eV": 0.22, "band_gap_with_spin_orbit_eV": 0.19, "magnetic_order": "none"}, "notes_on_the_results": {"notes": ["The coupling changes the ground state's gap, and its direct gaps on average, by so little that the bands are taken not to be inverted by it."]}, "run_times": {"this_property": ["HSE06 single point with band energies, 2 runs (8 atoms, 75 k-points): 27 s (bands at 2 k-points) and 36 s (bands at 3 k-points) on 16 vCPUs (AMD EPYC).", "HSE06 single point (8 atoms, 75 k-points): 39 s on 16 vCPUs (AMD EPYC).", "HSE06+SOC single point (8 atoms, 75 k-points): 1.8 min on 16 vCPUs (AMD EPYC).", "HSE06+SOC single point with band energies (8 atoms, 75 k-points, bands at 3 k-points): 3.3 min on 32 vCPUs (AMD EPYC).", "Together these used 2.7 vCPU-hours."]}}